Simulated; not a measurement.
{"formula": "Y3Sc", "space_group": "P-6m2", "property": "orbital make-up of the electronic states", "method": {"name": "r²SCAN, with Löwdin's projections of the states", "program": "our DFT code", "known_error": "In our tests on 61 crystals, our DFT code and VASP agreed within 0.05 eV on a centre and 1 point on a share nine times in ten, but another choice of orbitals often changes a share by 10 to 60% of itself, and typically moves a centre by 0.1 eV, or by 0.3 for an early metal's d and 0.7 for a metal's p."}, "notes": ["Our DFT code projects the states on free atoms' orbitals, made orthogonal by Löwdin's method, and our own script averages over energy, so counts and shares are approximate.", "A shell's centre is the mean energy of the middle 80% of its filled states, over all its element's atoms, and its marks are the means around their 10% and 90% points. Its count includes its share of the bonds, so a formally empty shell has one too.", "Energies are from the Fermi level, and states are counted down to −17 eV. A shell may have gaps between its marks, so its centre is a mean and needn't be a level. Weight in a distant band can pull a mark far out, and the centre too.", "Densities of states are of both spins, and are converged to about 5%, except beside narrow peaks and in dips. Those at the Fermi level are averaged over about 0.1 eV, so beside a steep edge they take in its tail.", "The rest of the states lies in shells that aren't named, such as most elements' outer s, or in no orbital, as between the atoms. Most metals' empty p shells aren't projected on, so their neighbours' counts and shares take in part of that weight.", "The d shells of Y and Sc are wide enough to take in part of the neighbours' states, so their weight in the filled states and at the Fermi level can be too high.", "The remaining notes are on the crystal's structure and ground state.", "r²SCAN can give a metal moments that are too large, or that the real one lacks, and can choose the wrong order."], "caution": "The crystal's structure or ground state is in some doubt; see the notes after the results.", "values": {"filled_shells": {"Y 4d": {"electrons_per_atom": 2.1, "centre_eV": -1.02, "lower_mark_eV": -2.1, "upper_mark_eV": -0.3}, "Sc 3d": {"electrons_per_atom": 1.7, "centre_eV": -0.81, "lower_mark_eV": -1.9, "upper_mark_eV": -0.2}}, "states_at_the_fermi_level_per_eV_per_atom": 0.79, "mean_states_per_eV_per_atom_in_ranges_from_the_fermi_level": {"−1.5 to 0 eV": 1.21, "−0.3 to 0 eV": 0.89, "0 to 0.3 eV": 0.95, "0 to 1.5 eV": 1.62}, "shares_at_the_fermi_level_percent": {"Y 4d": 66, "Sc 3d": 24, "the rest": 11}, "states_at_the_fermi_level_per_eV_per_atom_of_its_element": {"Y 4d": 0.69, "Sc 3d": 0.75}}, "structure": {"cell": {"a": 3.564, "c": 11.467}, "sites": [["Y", "1a", 0, 0, 0], ["Y", "2h", "1/3", "2/3", 0.2598], ["Sc", "1b", 0, 0, 0.5]], "relaxed_in": "r²SCAN", "starting_structure": "a calculated one from the Alexandria database"}, "ground_state": {"method": "r²SCAN", "program": "our DFT code", "energy_above_hull_meV_per_atom": 40, "magnetic_order": "ferromagnetic", "kind_of_order_is_decided_in_this_method": false}, "notes_on_the_results": {"notes": ["Within 1.5 eV of the Fermi level the density of states, per eV and atom and averaged over about 0.1 eV, is highest (2.42) at +1.35 eV. Within 1.5 eV of the Fermi level it is lowest (0.79) at the Fermi level.", "The remaining notes are on the crystal's structure and ground state.", "Another structure of this formula, one built by analogy with a form of Ho₃Sc, in space group P6_3/mmc, lies 18 meV per atom below the crystal.", "The magnetic order is undecided, since the lowest states are too close to rank with confidence."]}, "run_times": {"this_property": ["Our DFT code, r²SCAN single point with density of states (4 atoms, 432 k-points, 2,646-point k-mesh for the density of states, spin-polarised): 2.2 min on 4 vCPUs (Intel Xeon)."]}}